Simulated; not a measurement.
{"formula": "ScAl", "space_group": "Pm-3m", "property": "relaxed structure and ground state", "method": {"name": "AM05", "program": "VASP 6.6.1", "in_general": "The crystal is relaxed with density functional theory in VASP, a plane-wave PAW code, using AM05, a GGA functional, with spin. DFT starts from a learned potential's guess (PET-MAD or PET-OMat) where that lies near the starting structure, and from the starting structure too where the guess goes far. A few collinear magnetic orders are tried wherever a moment survives, and the relaxation keeps the starting symmetry unless such an order lowers it. All this is at 0 K, for perfectly ordered crystals, without zero-point energy, spin–orbit coupling, a Hubbard U or long-range dispersion forces. VASP gives the energies, forces and stresses, and our own optimiser moves the atoms and the cell, with the stress corrected for the finite cutoff."}, "structure": {"cell": {"a": 3.346}, "sites": [["Sc", "1a", 0, 0, 0], ["Al", "1b", 0.5, 0.5, 0.5]], "relaxed_in": "AM05", "starting_structure": "a calculated one from the Materials Project", "before_relaxation": {"space_group": "Pm-3m", "cell": {"a": 3.37}, "sites": [["Sc", "1a", 0, 0, 0], ["Al", "1b", 0.5, 0.5, 0.5]]}}, "values": {"volume_Å3_per_atom": 18.73, "density_g_per_cm3": 3.19, "formation_energy_eV_per_atom": -0.46, "band_gap_eV": 0.0, "magnetic_order": "none"}, "notes_on_the_results": {"notes": ["Relaxed ScAl: space group Pm-3m, 2 atoms in the primitive cell, 18.73 Å³ per atom, 3.19 g/cm³", "Neighbours: Sc has 8 Al at 2.90 Å and 6 Sc at 3.35 Å. Al has 8 Sc at 2.90 Å [cube]. The shortest Al–Al distance is 3.35 Å.", "Formation energy: −0.460 eV per atom, from hcp Sc (space group P6_3/mmc) and fcc Al (space group Fm-3m).", "Magnetism: no moments. No lower state came from starting with parallel spins.", "Band gap (AM05): none, so it is a metal. The density of states at the Fermi level, averaged over about 0.1 eV, is 0.38 per eV per atom."]}, "run_times": {"this_calculation": ["VASP, AM05 single point, 3 runs (2 atoms, light settings): from 10 s (128 k-points, spin-polarised) to 12 s (11×11×11 k-mesh) on 16 vCPUs, summing to 34 s.", "The learned potential PET-OMat, finite-difference Hessian to precondition DFT's relaxation, 2 runs (2 atoms): 8 to 9 s each on 4 vCPUs.", "VASP, AM05 relaxation, 2 runs (2 atoms, 3 steps): 21 s (1,372 k-points) and 30 s (2,916 k-points) on 16 vCPUs.", "VASP, AM05 single point with band energies (2 atoms, 1,372 k-points, bands at 118 k-points): 21 s on 16 vCPUs (AMD EPYC).", "Together these used 29 vCPU-minutes."]}}